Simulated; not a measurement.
{"formula": "CoSbS3", "space_group": "Pnma", "property": "Bader charges", "method": {"name": "r²SCAN, with Bader's analysis of the density", "program": "our DFT code", "known_error": "In our tests on over 100 crystals, our DFT code's and VASP's mean charges of an element differed by 0.01 e in the median, and by about 0.3 e at most, in perchlorates, where our DFT code's match a calculation with all the electrons."}, "notes": ["Sites are numbered by element in the order of the structure's list, and are given only where an element's atoms differ by 0.05 e or more.", "A Bader charge is not an oxidation state: in a salt it's usually smaller, and in an alloy it also counts how the atoms share the space.", "Our own script averages the atoms' charges, and gives any maximum of the density on a bond between two like atoms of a non-metal or metalloid to those atoms.", "The values leave out spin–orbit coupling."], "caution": "The crystal's structure or ground state is in some doubt; see the notes after the results.", "values": {"mean_charges_e": {"Co": 0.82, "Sb": 1.24, "S": -0.69}, "charges_of_unlike_sites_e": {"S1": -0.74, "S2": -0.74, "S3": -0.58}, "mean_basin_volumes_Å3": {"Co": 9.5, "Sb": 20.8, "S": 21.4}}, "structure": {"cell": {"a": 8.502, "b": 3.537, "c": 12.551}, "sites": [["Co", "4c", 0.1565, 0.25, 0.0463], ["Sb", "4c", 0.0191, 0.25, 0.6653], ["S", "4c", 0.1831, 0.25, 0.4925], ["S", "4c", 0.2813, 0.25, 0.2067], ["S", "4c", 0.4991, 0.25, 0.5969]], "relaxed_in": "r²SCAN", "starting_structure": "a calculated one from the Alexandria database"}, "ground_state": {"method": "r²SCAN", "program": "our DFT code", "energy_above_hull_meV_per_atom": 36, "magnetic_order": "none"}, "notes_on_the_results": {"notes": ["The remaining notes are on the crystal's structure and ground state.", "In r²SCAN, a gap as narrow as this crystal's is often half the real one, or less."]}, "run_times": {"this_property": ["Our DFT code, r²SCAN single point with Bader charges (20 atoms, 165 k-points): 17 s on 16 vCPUs (AMD EPYC)."]}}